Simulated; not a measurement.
{"formula": "TiSn7O16", "space_group": "Immm", "property": "vacancy", "of": {"defect": "Ti vacancy", "charge": 0}, "method": {"name": "r²SCAN supercell, relaxed in a fixed cell", "program": "dft", "known_error": "In 25 pure metals the vacancy's energy was 0.3 eV from the measured one on average and up to 1.1 eV off, and five vacancies other than O's in compounds with a gap were 0.2 to 1.1 eV too low; no alloy or metallic compound was checked, and of magnetic compounds only two oxides, whose O vacancies were 0.3 and 0.9 eV too high."}, "notes": ["Those differ slightly, which adds to the error of any difference between the runs, and can by itself fail a check.", "It is in a supercell of 120 atoms that repeats every 12.4 Å.", "In the compound the chemical potential of Ti is at most its element's, and wherever it is lower, the vacancy costs less by as much.", "Only the neutral defect was calculated, though in a crystal with a gap a charged one may cost less.", "The values leave out spin–orbit coupling.", "The remaining notes are on the crystal's structure and ground state.", "The gap in r²SCAN is typically 20 to 30% too narrow, by our tests."], "caution": "Some of these results are doubtful; see the notes after them.", "values": {"formation_energy_with_its_atom_put_in_its_element_eV": 16.27, "element_as": "ω-Ti (space group P6/mmm, lower in r²SCAN than its usual form)", "change_of_net_moment_muB": 0.0}, "structure": {"cell": {"a": 6.7, "b": 6.708, "c": 12.692}, "sites": [["Ti", "2a", 0, 0, 0], ["Sn", "2c", 0.5, 0.5, 0], ["Sn", "4i", 0, 0, 0.2474], ["Sn", "4j", 0.5, 0, 0.1236], ["Sn", "4j", 0.5, 0, 0.3757], ["O", "4e", 0.2988, 0, 0], ["O", "4f", 0.1955, 0.5, 0], ["O", "8l", 0, 0.1904, 0.1189], ["O", "8l", 0, 0.1944, 0.374], ["O", "8m", 0.3058, 0, 0.2499]], "relaxed_in": "r²SCAN", "starting_structure": "an ordered model of a disordered alloy, made by putting other elements into a structure from the Materials Project or the Crystallography Open Database and relaxing it with the learned potential PET-OMat"}, "ground_state": {"method": "r²SCAN", "program": "dft", "energy_above_hull_meV_per_atom": 15, "magnetic_order": "none"}, "notes_on_the_results": {"notes": ["With no atom moved, it would take 19.15 eV in a run without spin, and perhaps far less with spin. In the unrelaxed cell, electrons or holes crowd the bands, for which our own rough estimate has taken 0.16 eV off. Without such corrections, relaxing gains 3.04 eV.", "Relaxing moves the nearest atoms: 6 O by between 1.08 Å inwards and 0.22 Å outwards. That counts only the distance from the site, and the whole move is up to 1.91 Å. The distances that shorten by 0.4 Å or more, to under 3.6 Å, are 1 O–O from 3.02 to 1.40 Å, 1 O–O from 2.81 to 1.50 Å, 1 O–Sn from 4.82 to 3.04 Å, 1 O–Sn from 3.72 to 3.10 Å, 1 O–Sn from 4.72 to 3.24 Å, 1 O–O from 2.81 to 2.37 Å and 3 more, which may include new bonds.", "The crystal's gap in r²SCAN is 2.33 eV, and the vacancy leaves 4.0 electrons in it, about 0.5 eV above the valence band. Further filled levels lie up to about 0.2 eV above the valence band.", "A learned potential (PET-OMat) gave DFT its first guess. It also pushed the atoms around this vacancy to look for other minima, and the lowest that it reached in that way led DFT to the form that counts. Such a search can miss a still lower one. Six further starting structures for DFT had a new bond or two between the vacancy's anions. Those gave no clearly lower form. Also relaxed: the same site from a starting structure with bonded anions, 0.48 eV higher (its largest move is O's 1.28 Å, its shortest new contact is O–O at 1.32 Å and its highest filled level lies about 0.3 eV above the valence band); the same site from a starting structure with bonded anions, 0.56 eV higher (its largest move is O's 0.93 Å, its shortest new contact is O–O at 1.20 Å and its highest filled level lies about 0.3 eV above the valence band); the same site from its first guess, 1.11 eV higher (its largest move is O's 0.20 Å); the same site from a starting structure with bonded anions, 1.27 eV higher; the same site from a starting structure with bonded anions, 1.60 eV higher; the same site from a starting structure with bonded anions, 2.18 eV higher; the same site from a starting structure with bonded anions, 4.08 eV higher."]}, "run_times": {"this_property": ["The learned potential PET-OMat, relaxations of a supercell with a vacancy (119 atoms, 1 defect position): 90 s on 16 vCPUs (AMD EPYC).", "r²SCAN relaxation in a fixed cell, 14 runs (4 k-points): from 43 s (119 atoms, 5 steps) to 5.9 min (119 atoms, spin-polarised, 15 steps) on 16 vCPUs (AMD EPYC), summing to 27 min.", "r²SCAN single point, 25 runs (119 atoms): from 21 s (4 k-points) to 4.7 min (4 k-points, spin-polarised) on 16 vCPUs (AMD EPYC), summing to 34 min.", "r²SCAN single point, 2 runs (24 atoms): 9 s (20 k-points) and 18 s (80 k-points) on 4 vCPUs (AMD EPYC).", "r²SCAN single point (119 atoms, 4 k-points, spin-polarised): 4.1 min on 16 vCPUs (AMD EPYC).", "Together these used 18 vCPU-hours.", "Its runs, timed or not, include those on the perfect crystal, but not any shared ones behind its element's energy."]}}